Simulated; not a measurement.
{"material": "Rh(111) on Pt-ended PtCoO₂(0001) (delafossite structure)", "family": "metal films on metallic oxides", "design": {"metal": "Rh(111)", "substrate": "PtCoO2(0001):Pt"}, "interface": "Rh(111) on Pt-ended PtCoO₂(0001) (delafossite structure)", "metal_structure": "fcc", "model": "A clean film on a clean face, at 0 K. It is strained to a common cell with at least six of its atoms to a layer, and never to a smaller one or a multiple of that, even where the two lattices match, so it usually meets the face at many different sites. The work of adhesion is the work to part them, or twice the metal's surface energy if that is less. The contact angle follows from it by the Young–Dupré equation.", "method": "r²SCAN+rVV10 with PAW at 450 eV, in the DFT code. The learned potential PET-MAD searched for the face's reconstruction and the film's placing, and DFT relaxed the lowest that it found, with the ceramic's lower half held and the film's outer layers rigid. There is no dipole correction. Each material's crystal and surface energy, and an insulator's band edges, were calculated once beforehand, and aren't among this design's timed runs.", "check_against_measurements": {"summary": "No measurement of wetting was found for these crystals, so the values are unchecked. On insulating oxides and halides, the same method's changes were 0.73 J/m² off, against 0.84 for predicting none.", "properties": {}}, "warnings": ["This face's ending names its highest atoms, or an ionic crystal's highest cation, which needn't make up its whole outer plane."], "caution": "Some of these results are doubtful; see the notes after them.", "work_of_adhesion_J_per_m2": 5.34, "work_to_part_J_per_m2": 5.37, "work_to_part_before_sides_relax_J_per_m2": 5.46, "work_to_part_by_PET_MAD_J_per_m2": 4.65, "given_back_as_sides_relax_J_per_m2": {"film": 0.05, "ceramic": 0.04}, "contact_angle_degrees": 0, "metal_surface_energy_J_per_m2": 2.67, "ceramic_surface_energy_mean_of_both_faces_J_per_m2": 2.87, "first_layer_above_highest_ceramic_atom_angstrom": 2.29, "first_layer_to_nearest_ceramic_atom": {"Rh–Pt": {"least_angstrom": 2.45, "mean_angstrom": 2.55, "film_atoms": 7, "film_atoms_near_the_least": 7, "near_means_within_angstrom": 0.35}, "Rh–O": {"least_angstrom": 4.52, "mean_angstrom": 4.53, "film_atoms": 7, "film_atoms_near_the_least": 7, "near_means_within_angstrom": 0.35}, "Rh–Co": {"least_angstrom": 5.36, "mean_angstrom": 5.47, "film_atoms": 7, "film_atoms_near_the_least": 7, "near_means_within_angstrom": 0.35}}, "in_the_top_angstrom_of_a_cell_of_the_bare_face": "1 Pt", "area_angstrom2": 47.9, "film_principal_strains": [0.0495, 0.0495], "angle_as_laid_between_film_shortest_in_plane_bond_and_face_shortest_repeat_degrees": 21.8, "k_mesh": [4, 4, 1], "crystals": ["PtCoO₂ is indexed in R-3m, with a = 2.811 Å, c = 17.763 Å, as DFT relaxed it. It started from the Materials Project's entry mp-19210, which PET-MAD relaxed first."], "structure_relaxed_by_PET_MAD": {"cell_angstrom": [[-7.028, 2.435, 0.0], [-5.623, -4.869, 0.0], [0.0, 0.0, 29.651]], "elements": ["Pt", "Pt", "Pt", "Pt", "Pt", "Pt", "Pt", "O", "O", "O", "O", "O", "O", "O", "Co", "Co", "Co", "Co", "Co", "Co", "Co", "O", "O", "O", "O", "O", "O", "O", "Pt", "Pt", "Pt", "Pt", "Pt", "Pt", "Pt", "O", "O", "O", "O", "O", "O", "O", "Co", "Co", "Co", "Co", "Co", "Co", "Co", "O", "O", "O", "O", "O", "O", "O", "Rh", "Rh", "Rh", "Rh", "Rh", "Rh", "Rh", "Rh", "Rh", "Rh", "Rh", "Rh", "Rh", "Rh", "Rh", "Rh", "Rh", "Rh", "Rh", "Rh", "Rh", "Rh", "Rh", "Rh", "Rh", "Rh", "Rh", "Rh"], "positions_angstrom": [[-8.408, -3.28, 15.414], [-7.017, -0.772, 15.419], [-5.668, -3.213, 15.438], [-4.223, -0.803, 15.362], [-9.883, -0.813, 15.436], [-1.417, -0.864, 15.424], [-5.572, 1.641, 15.413], [-8.419, -3.249, 13.312], [-7.03, -0.789, 13.313], [-5.634, -3.239, 13.317], [-4.219, -0.809, 13.287], [-9.849, -0.817, 13.319], [-1.404, -0.816, 13.315], [-5.61, 1.635, 13.31], [-9.836, -2.432, 12.352], [-8.438, 0.003, 12.353], [-7.027, -2.427, 12.353], [-5.622, 0.009, 12.346], [-4.222, -2.434, 12.35], [-2.808, 0.001, 12.348], [-7.028, 2.439, 12.359], [-4.211, 0.816, 11.382], [-8.432, -1.618, 11.384], [-7.023, -4.052, 11.387], [-5.623, -1.616, 11.383], [-11.245, -1.624, 11.387], [-2.815, -1.624, 11.383], [-7.032, 0.82, 11.386], [-4.217, 0.812, 9.377], [-8.434, -1.623, 9.377], [-7.028, -4.058, 9.377], [-5.623, -1.623, 9.377], [-11.245, -1.623, 9.377], [-2.811, -1.623, 9.377], [-7.028, 0.812, 9.377], [-4.214, 0.808, 7.394], [-8.431, -1.626, 7.394], [-7.025, -4.061, 7.394], [-5.619, -1.626, 7.394], [-11.242, -1.626, 7.394], [-2.808, -1.626, 7.394], [-7.025, 0.808, 7.394], [-8.43, -3.25, 6.388], [-7.024, -0.816, 6.388], [-5.619, -3.25, 6.388], [-4.213, -0.816, 6.388], [-9.836, -0.816, 6.388], [-1.402, -0.816, 6.388], [-5.619, 1.619, 6.388], [-9.836, -2.439, 5.5], [-8.43, -0.004, 5.5], [-7.024, -2.439, 5.5], [-5.619, -0.004, 5.5], [-4.213, -2.439, 5.5], [-2.807, -0.004, 5.5], [-7.024, 2.431, 5.5], [-14.184, -2.047, 17.695], [-12.009, -3.875, 17.737], [-16.797, -3.15, 17.83], [-14.526, -4.824, 17.694], [-19.348, -4.27, 17.725], [-11.518, -1.07, 17.72], [-16.488, -0.374, 17.709], [-14.829, -0.588, 19.844], [-12.578, -2.334, 19.834], [-17.422, -1.625, 19.855], [-15.15, -3.372, 19.847], [-12.982, -5.173, 19.853], [-17.782, -4.447, 19.86], [-9.926, -1.271, 19.851], [-8.354, -1.53, 21.964], [-13.173, -0.834, 21.964], [-10.964, -2.573, 21.964], [-15.784, -1.877, 21.964], [-13.575, -3.616, 21.964], [-18.394, -2.921, 21.964], [-16.185, -4.66, 21.964], [-14.177, -2.109, 24.151], [-11.968, -3.848, 24.151], [-16.788, -3.153, 24.151], [-14.579, -4.892, 24.151], [-19.398, -4.196, 24.151], [-11.567, -1.066, 24.151], [-16.386, -0.37, 24.151]]}, "structure_relaxed_by_DFT": {"cell_angstrom": [[-7.028, 2.435, 0.0], [-5.623, -4.869, 0.0], [0.0, 0.0, 29.651]], "elements": ["Pt", "Pt", "Pt", "Pt", "Pt", "Pt", "Pt", "O", "O", "O", "O", "O", "O", "O", "Co", "Co", "Co", "Co", "Co", "Co", "Co", "O", "O", "O", "O", "O", "O", "O", "Pt", "Pt", "Pt", "Pt", "Pt", "Pt", "Pt", "O", "O", "O", "O", "O", "O", "O", "Co", "Co", "Co", "Co", "Co", "Co", "Co", "O", "O", "O", "O", "O", "O", "O", "Rh", "Rh", "Rh", "Rh", "Rh", "Rh", "Rh", "Rh", "Rh", "Rh", "Rh", "Rh", "Rh", "Rh", "Rh", "Rh", "Rh", "Rh", "Rh", "Rh", "Rh", "Rh", "Rh", "Rh", "Rh", "Rh", "Rh", "Rh"], "positions_angstrom": [[-8.408, -3.301, 15.406], [-7.007, -0.777, 15.412], [-5.679, -3.219, 15.43], [-4.221, -0.806, 15.366], [-9.888, -0.805, 15.429], [-1.405, -0.881, 15.418], [-5.559, 1.65, 15.408], [-8.422, -3.251, 13.313], [-7.029, -0.794, 13.313], [-5.631, -3.242, 13.322], [-4.22, -0.811, 13.278], [-9.85, -0.817, 13.321], [-1.405, -0.815, 13.319], [-5.614, 1.631, 13.311], [-9.838, -2.432, 12.352], [-8.436, 0.001, 12.353], [-7.029, -2.43, 12.354], [-5.622, 0.005, 12.344], [-4.221, -2.434, 12.349], [-2.81, -0.001, 12.346], [-7.028, 2.437, 12.36], [-4.213, 0.815, 11.376], [-8.433, -1.62, 11.381], [-7.024, -4.054, 11.383], [-5.626, -1.62, 11.378], [-11.247, -1.626, 11.383], [-2.814, -1.626, 11.378], [-7.034, 0.818, 11.381], [-4.217, 0.812, 9.377], [-8.434, -1.623, 9.377], [-7.028, -4.058, 9.377], [-5.623, -1.623, 9.377], [-11.245, -1.623, 9.377], [-2.811, -1.623, 9.377], [-7.028, 0.812, 9.377], [-4.214, 0.808, 7.394], [-8.431, -1.626, 7.394], [-7.025, -4.061, 7.394], [-5.619, -1.626, 7.394], [-11.242, -1.626, 7.394], [-2.808, -1.626, 7.394], [-7.025, 0.808, 7.394], [-8.43, -3.25, 6.388], [-7.024, -0.816, 6.388], [-5.619, -3.25, 6.388], [-4.213, -0.816, 6.388], [-9.836, -0.816, 6.388], [-1.402, -0.816, 6.388], [-5.619, 1.619, 6.388], [-9.836, -2.439, 5.5], [-8.43, -0.004, 5.5], [-7.024, -2.439, 5.5], [-5.619, -0.004, 5.5], [-4.213, -2.439, 5.5], [-2.807, -0.004, 5.5], [-7.024, 2.431, 5.5], [-14.194, -2.043, 17.675], [-12.012, -3.886, 17.718], [-16.799, -3.156, 17.813], [-14.547, -4.829, 17.69], [-19.352, -4.249, 17.719], [-11.508, -1.059, 17.703], [-16.475, -0.374, 17.696], [-14.826, -0.601, 19.822], [-12.571, -2.338, 19.808], [-17.42, -1.63, 19.833], [-15.15, -3.37, 19.824], [-12.964, -5.174, 19.831], [-17.78, -4.452, 19.84], [-9.935, -1.27, 19.829], [-8.358, -1.529, 21.921], [-13.177, -0.833, 21.921], [-10.968, -2.572, 21.921], [-15.788, -1.877, 21.921], [-13.579, -3.616, 21.921], [-18.398, -2.92, 21.921], [-16.189, -4.659, 21.921], [-14.181, -2.108, 24.108], [-11.972, -3.848, 24.108], [-16.792, -3.152, 24.108], [-14.583, -4.891, 24.108], [-19.402, -4.195, 24.108], [-11.571, -1.065, 24.108], [-16.39, -0.369, 24.108]]}, "work_of_adhesion_is_capped": "The calculated work to part is larger than the metal's own work of cohesion, so the work of adhesion is the latter. The work to part is the interface's, and a margin of under about 0.1 J/m² doesn't settle which would break first.", "notes_on_the_results": {"known_limit": "The work to part is the strained film's, while the metal's surface energy is the unstrained one. The contact angle, the cap on the work of adhesion and any interface energy therefore mix the two, and may be biased where the strain changes the film's area by over 5%, as it does in this cell. The size of that bias wasn't calculated. There is no Hubbard U, and no spin unless the metal is a magnet, so the oxide's metal ions at the cut face may be poorly described. "}, "run_times": ["search of a film's placings with PET-MAD (84 atoms): 41 s on 16 vCPUs (AMD EPYC).", "r²SCAN+rVV10 relaxation of a slab, 5 runs (28 to 84 atoms): 27 to 205 s each on 16 vCPUs (AMD EPYC, Intel Xeon)."]}